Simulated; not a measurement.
{"formula": "Ba8PdPtAu2", "space_group": "P2/m", "property": "plasma frequency and Fermi velocity", "method": {"name": "r²SCAN", "program": "The DFT code and BoltzTraP2 26.3.1", "known_error": "In our tests on 28 metals, its plasma frequencies missed the measured ones by 13% in the median and were mostly too high, most of all in the magnets Fe and FeSn, at 1.7 and 2.6 times the measured."}, "notes": ["BoltzTraP2 interpolated the bands from 292 irreducible k-points. The sums over the Fermi surface are at 300 K, without spin–orbit coupling. The plasma frequency is Drude's, unscreened. All electrons are taken to have one mean free path λ, which isn't calculated. Correlations that make electrons heavier are left out."], "values": {"plasma_frequency_eV": 1.98, "rms_fermi_velocity_1e5_m_per_s": 3.57, "resistivity_times_mean_free_path_1e-16_ohm_m2": 46.1, "lowest_plasma_frequency_eV": 1.92, "highest_plasma_frequency_eV": 2.09, "resistivity_times_mean_free_path_along_best_axis_1e-16_ohm_m2": 42.1, "resistivity_times_mean_free_path_along_worst_axis_1e-16_ohm_m2": 51.2}, "structure": {"cell": {"a": 7.637, "b": 9.523, "c": 7.711, "beta": 90.42}, "sites": [["Ba", "2m", 0.2847, 0, 0.3034], ["Ba", "2n", 0.2822, 0.5, 0.3004], ["Ba", "4o", 0.2027, 0.2532, 0.8145], ["Pd", "1a", 0, 0, 0], ["Pt", "1b", 0, 0.5, 0], ["Au", "2l", 0.5, 0.2507, 0.5]], "relaxed_in": "r²SCAN", "starting_structure": "a calculated one from the Alexandria database"}, "ground_state": {"method": "r²SCAN", "program": "dft", "energy_above_hull_meV_per_atom": 0, "magnetic_order": "none"}, "notes_on_the_results": {"notes": ["The plasma frequency is 2.09 eV at 10° from [101], 1.93 at 9° from [10−1] and 1.92 along b, with a root mean square of 1.98. On their own k-mesh, these sums have 0.55 states per eV and atom at the Fermi level.", "The resistivity times λ is 42.1 × 10⁻¹⁶ Ω m² at 10° from [101], 45.8 at 10° from [10−1] and 51.2 along b, with a harmonic mean of 46.1."]}, "run_times": {"this_property": ["r²SCAN single point with band energies, 5 runs (12 atoms, 90 k-points): from 20 s (bands at 50 k-points) to 48 s (bands at 320 k-points) on 16 vCPUs (AMD EPYC), summing to 2.5 min.", "BoltzTraP2, band interpolation and Boltzmann transport, 3 runs (12 atoms, 6 bands): from 2 s (50 irreducible k-points) to 2 s (292 irreducible k-points) on 4 vCPUs (AMD EPYC), summing to 6 s.", "Together these used 41 vCPU-minutes."]}}